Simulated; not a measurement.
{"formula": "Sr2CdWO6", "space_group": "P2_1/c", "property": "orbital make-up of the electronic states", "method": {"name": "r²SCAN, with Löwdin's projections of the states", "program": "our DFT code", "known_error": "In our tests on 61 crystals, our DFT code and VASP agreed within 0.05 eV on a centre and 1 point on a share nine times in ten, but another choice of orbitals often changes a share by 10 to 60% of itself, and typically moves a centre by 0.1 eV, or by 0.3 for an early metal's d and 0.7 for a metal's p."}, "notes": ["Our DFT code projects the states on free atoms' orbitals, made orthogonal by Löwdin's method, and our own script averages over energy, so counts and shares are approximate.", "A shell's centre is the mean energy of the middle 80% of its filled states, over all its element's atoms, and its marks are the means around their 10% and 90% points. Its count includes its share of the bonds, so a formally empty shell has one too.", "What a shell has below the lowest energy that is counted, as in the 2s bands of N, O and F, is left out, so its count can be short.", "In our tests against measurement (in arXiv:1505.05245 and arXiv:2007.11150), r²SCAN put the d states of Zn and Cd 1.6 to 3.2 eV too high.", "Energies are from the valence-band top, and states are counted down to −12 eV, or −17 for Cd 4d. A shell may have gaps between its marks, so its centre is a mean and needn't be a level. Weight in a distant band can pull a mark far out, and the centre too.", "The shares of the highest filled and the lowest empty state are means over any states that are degenerate with them. Those within 0.3 eV can differ, since a flatter band nearby can outweigh that state.", "The rest of the states lies in shells that aren't named, such as most elements' outer s, or in no orbital, as between the atoms. Most metals' empty p shells aren't projected on, so their neighbours' counts and shares take in part of that weight.", "The empty d shell of Sr is projected on for the shares, and not for the counts.", "The d shell of Sr is wide enough to take in part of the neighbours' states, so its weight in the filled states can be too high.", "These states are calculated without spin–orbit coupling, which would split W 5d.", "The remaining notes are on the crystal's structure and ground state.", "In a wide-gap oxide of Ti, V, Nb, Ta, Mo or W, the gap in r²SCAN is typically 0 to 15% below the measured edge of absorption, by our tests.", "With spin–orbit coupling a gap in r²SCAN is usually too narrow, so it needn't be nearer the real one than the gap without."], "structure": {"cell": {"a": 5.734, "b": 5.853, "c": 9.958, "beta": 125.19}, "sites": [["Sr", "4e", 0.2394, 0.0436, 0.7486], ["Cd", "2a", 0, 0, 0], ["W", "2d", 0.5, 0, 0.5], ["O", "4e", 0.1907, 0.187, 0.4609], ["O", "4e", 0.2702, 0.7314, 0.4531], ["O", "4e", 0.3536, 0.0266, 0.2718]], "relaxed_in": "r²SCAN", "starting_structure": "a calculated one from the Materials Project"}, "values": {"filled_shells": {"Cd 4d": {"electrons_per_atom": 9.9, "centre_eV": -6.25, "lower_mark_eV": -6.7, "upper_mark_eV": -4.2}, "W 5d": {"electrons_per_atom": 3.0, "centre_eV": -3.94, "lower_mark_eV": -5.1, "upper_mark_eV": -3.1}, "O 2p": {"electrons_per_atom": 5.1, "centre_eV": -1.92, "lower_mark_eV": -4.5, "upper_mark_eV": -0.3}}, "shares_within_0.3_eV_of_the_valence_band_top_percent": {"O 2p": 90, "Cd 4d": 6, "Sr 4d": 1, "the rest": 2}, "shares_within_0.3_eV_of_the_conduction_band_bottom_percent": {"W 5d": 61, "O 2p": 24, "Sr 4d": 6, "the rest": 9}, "shares_of_the_highest_filled_state_percent": {"O 2p": 88, "Cd 4d": 9, "the rest": 2}, "shares_of_the_lowest_empty_state_percent": {"W 5d": 58, "O 2p": 19, "Sr 4d": 6, "the rest": 17}}, "ground_state": {"method": "r²SCAN", "program": "our DFT code", "energy_above_hull_meV_per_atom": 0, "magnetic_order": "none"}, "run_times": {"this_property": ["Our DFT code, r²SCAN single point with density of states, 2 runs (20 atoms, 75 k-points, 700-point k-mesh for the density of states): 42 to 47 s each on 16 vCPUs (AMD EPYC).", "Of these, the runs added for the analysis of the shells (methods run: r²SCAN) used 13 vCPU-minutes.", "Of these, the runs added for the analysis of the band edges (methods run: r²SCAN) used 11 vCPU-minutes.", "A calculation may also rest on runs that weren't added for it."]}}